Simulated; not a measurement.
{"formula": "Y3SeS2", "space_group": "P-3m1", "property": "Bader charges", "method": {"name": "r²SCAN, with Bader's analysis of the density", "program": "our DFT code", "known_error": "In our tests on over 100 crystals, our DFT code's and VASP's mean charges of an element differed by 0.01 e in the median, and by about 0.3 e at most, in perchlorates, where our DFT code's match a calculation with all the electrons."}, "notes": ["A Bader charge is not an oxidation state: in a salt it's usually smaller, and in an alloy it also counts how the atoms share the space.", "Our own script averages the atoms' charges, and gives any maximum of the density on a bond between two like atoms of a non-metal or metalloid to those atoms.", "Electrons between the atoms, as in an electride, count as an atom's unless the density has a maximum there."], "values": {"mean_charges_e": {"Y": 1.71, "Se": -1.61, "S": -1.76}, "mean_basin_volumes_Å3": {"Y": 15.6, "Se": 31.0, "S": 27.1}}, "structure": {"cell": {"a": 3.957, "c": 9.736}, "sites": [["Y", "1a", 0, 0, 0], ["Y", "2d", "1/3", "2/3", 0.318], ["Se", "1b", 0, 0, 0.5], ["S", "2d", "1/3", "2/3", 0.8385]], "relaxed_in": "r²SCAN", "starting_structure": "a calculated one from the Open Quantum Materials Database"}, "ground_state": {"method": "r²SCAN", "program": "our DFT code", "energy_above_hull_meV_per_atom": 13, "magnetic_order": "none"}, "run_times": {"this_property": ["Our DFT code, r²SCAN single point with Bader charges (6 atoms, 735 k-points): 11 s on 4 vCPUs (AMD EPYC)."]}}